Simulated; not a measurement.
{"formula": "Sr8AgBi5", "space_group": "I-4", "property": "spin–orbit splittings at the band edges", "method": {"name": "r²SCAN with spin–orbit coupling", "program": "dft", "known_error": "In our tests on 11 semiconductors with no atom heavier than tellurium, r²SCAN's split-off energies were typically 5% under the measured ones (in Carrier and Wei, arXiv:cond-mat/0403409), while its gaps are usually too narrow, and its spin splittings have had only one test against measurement (Sakano et al., arXiv:1205.3005)."}, "notes": ["The bands, and so the gap, were made self-consistent with spin–orbit coupling, with no atom moved.", "Coordinates of k are in the reciprocal axes of the conventional cell.", "The remaining notes are on the crystal's structure and ground state.", "With spin–orbit coupling a gap in r²SCAN+rVV10 is usually too narrow, so it needn't be nearer the real one than the gap without."], "caution": "Some of these results are doubtful; see the notes after them.", "structure": {"cell": {"a": 10.087, "c": 10.084}, "sites": [["Sr", "8g", 0.0722, 0.3292, 0.9505], ["Sr", "8g", 0.0755, 0.183, 0.3145], ["Ag", "2a", 0, 0, 0], ["Bi", "2c", 0, 0.5, 0.25], ["Bi", "8g", 0.1315, 0.2507, 0.6324]], "relaxed_in": "r²SCAN+rVV10", "starting_structure": "a calculated one from the Alexandria database"}, "values": {"r²SCAN_gap_without_the_coupling_eV": 0.95, "r²SCAN_gap_with_the_coupling_eV": 0.66, "valence_top_at": "near k = (0.04, 0.04, 0)", "conduction_bottom_at": "near k = (0.54, 0, 0.29)", "valence_spin_splitting_meV": 18, "valence_spin_splitting_coefficient_α_eV_Å": 0.26, "conduction_spin_splitting_meV": 38}, "ground_state": {"method": "r²SCAN+rVV10", "program": "dft", "energy_above_hull_meV_per_atom": 19, "magnetic_order": "none"}, "notes_on_the_results": {"notes": ["In so narrow a gap the coupling may have inverted the bands, which this calculation doesn't check.", "Without the coupling, neither edge is a threefold level that lies clear of the other bands, so no split-off energy is given.", "Spins at the valence edge: the band's two branches lie 18 meV apart. The edge lies 0.037 Å⁻¹ from Γ, where time reversal makes them meet, and 6.1 meV higher than the band there. Near Γ they part by 2αk, with a linear coefficient α of 0.26 eV Å across [0 0 1] and next to nothing along it. The two branches carry next to no spin. What they have is about 2% of a full spin, and its share on one axis, 50%, doesn't count.", "Spins at the conduction edge: the band's two branches lie 38 meV apart. The edge lies 0.132 Å⁻¹ from the zone-boundary point k = (0.5, 0, 0.5), where time reversal makes them meet, and 24 meV lower than the band there. The mean of the two branches is lower at the edge too, and without the coupling the edge already lies 0.11 Å⁻¹ from that point. So it has been moved by something besides the splitting, and no linear coefficient describes it. Close to that point the band's branches part by 2αk, with α of 0.28 eV Å roughly along [1 0 2], 0.11 roughly along [1 −3 0], and next to nothing at right angles to both, which doesn't count as the edge's.", "The remaining notes are on the crystal's structure and ground state.", "At its size, the gap in r²SCAN+rVV10 is typically 20 to 40% too narrow, by our tests, and can be under half the real one."]}, "run_times": {"this_property": ["r²SCAN single point, 2 runs (14 atoms): 10 s (3×3×3 k-mesh) and 19 s (72 k-points) on 4 vCPUs (Intel Xeon).", "r²SCAN single point with band energies, 2 runs (14 atoms, 45 k-points): 19 s (bands at 32 k-points) and 30 s (bands at 43 k-points) on 16 vCPUs (Intel Xeon).", "r²SCAN single point with band energies (14 atoms, 45 k-points, bands at 19 k-points): 43 s on 4 vCPUs (Intel Xeon).", "r²SCAN+SOC single point with band energies (14 atoms, 3×3×3 k-mesh, with a search for the band edges over many further k-points): 2.2 min on 16 vCPUs (Intel Xeon).", "Together these used 53 vCPU-minutes."]}}